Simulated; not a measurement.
{"formula": "AgSbS2", "space_group": "C2/c", "property": "second-order optical susceptibility", "method": {"name": "the symmetry of the structure as r²SCAN relaxed it, within 0.03 Å", "program": "dft", "known_error": "It is exact for that structure, but the relaxation can lose a weak distortion, and can't find one that the starting structure's symmetry forbids."}, "notes": ["The values leave out spin–orbit coupling.", "The remaining notes are on the crystal's structure and ground state.", "r²SCAN puts Cu's and Ag's filled d levels too high, so such a compound's gap is typically 0.6 to 1.1 eV too narrow, and can close."], "caution": "The crystal's structure or ground state is in some doubt; see the notes after the results.", "values": {"powder_d_pm_per_V": 0.0, "largest_d_with_pump_and_harmonic_polarised_alike_pm_per_V": 0.0}, "structure": {"cell": {"a": 12.797, "b": 4.626, "c": 13.273, "beta": 98.65}, "sites": [["Ag", "4a", 0, 0, 0], ["Ag", "4e", 0, 0.4914, 0.25], ["Sb", "8f", 0.2452, 0.0246, 0.8723], ["S", "8f", 0.1088, 0.3074, 0.4142], ["S", "8f", 0.1439, 0.1524, 0.699]], "relaxed_in": "r²SCAN", "starting_structure": "a calculated one from the Materials Project"}, "ground_state": {"method": "r²SCAN", "program": "dft", "energy_above_hull_meV_per_atom": 0, "magnetic_order": "none"}, "notes_on_the_results": {"notes": ["It is zero, since the crystal has an inversion centre.", "The remaining notes are on the crystal's structure and ground state.", "The crystal's relaxation began in space group Cc with 16 atoms in the primitive cell, and ended within 0.03 Å of the higher symmetry of space group C2/c.", "Learned potentials relaxed some other structures of this formula and put them higher, and DFT didn't calculate them, so one may still be lower."]}}